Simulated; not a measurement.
{"formula": "CaHg2", "space_group": "P6/mmm", "property": "optical response and colour of a metal", "method": {"name": "r²SCAN", "program": "dft", "known_error": "In our tests on 21 metals, its reflectance near 633 nm missed the measured one by 4 percentage points in the median, but by 19 to 28 in copper, TiN and AuAl₂, and in an earlier test by 38 in VN."}, "notes": ["The spectrum is that of independent particles, without local fields or spin–orbit coupling. The free electrons' damping isn't calculated, but taken as 0.1 eV. The transitions between bands are smeared by 0.1 eV, and their lifetimes, which would smooth peaks and dips, are left out.", "The lowest plasmon is taken as the first energy at which ε₁ rises through zero with an ε₂ under 2, or under 5 if that zero is sharp. The strongest peak of energy loss can lie far higher."], "structure": {"cell": {"a": 4.94, "c": 3.576}, "sites": [["Ca", "1a", 0, 0, 0], ["Hg", "2d", "1/3", "2/3", 0.5]], "relaxed_in": "r²SCAN", "starting_structure": "a calculated one from the Materials Project"}, "values": {"unscreened_plasma_energy_of_free_electrons_eV": 5.24, "least_unscreened_plasma_energy_over_polarisations_eV": 4.79, "polarisation_of_plasmon_and_onset": "along c", "lowest_plasmon_eV": 2.24, "interband_onset_eV": null, "width_of_clear_window_above_plasmon_eV": 0.0, "reflectance_percent": {"450 nm": 53, "550 nm": 56, "633 nm": 75, "650 nm": 76}, "permittivity_at_633_nm": {"ε1": -14, "ε2": 17}, "interband_ε2": {"0.5 eV": 33, "0.75 eV": 22, "1 eV": 10, "1.25 eV": 20, "1.5 eV": 36, "2 eV": 16, "3 eV": 4.5, "5 eV": 5.2}, "plasmonic_quality_−ε1/ε2_at_633_nm": 0.81, "colour_CIELAB": {"L*": 83, "a*": 8, "b*": 9, "C*": 12}, "sunlight_absorbed_by_an_opaque_piece_percent": 33, "daylight_through_a_10_nm_film_percent": 45, "width_of_hyperbolic_range_eV": 0.09, "absorption_of_a_small_sphere_in_water_um2_per_um3": {"400 to 700 nm": 30, "700 to 1350 nm": 3.6}, "mean_interband_ε2_from_800_to_2500_nm": 22}, "ground_state": {"method": "r²SCAN", "program": "dft", "energy_above_hull_meV_per_atom": 0, "magnetic_order": "none"}, "notes_on_the_results": {"notes": ["A reflectance is a flat surface's at normal incidence, and the colour is that of its mirror reflection in daylight. They and ε are means over polarisations. The film is free-standing, and the sunlight is AM1.5G. The sphere is far smaller than the wavelength, and a value for a range is a mean over photon energy.", "The crystal is so anisotropic that the film is calculated from the whole tensor of ε, and not from its mean. The film's value is the daylight that passes through flat grains which are much wider than the wavelength, averaged over all their orientations, for unpolarised light that falls face on. A single crystal 10 nm thick would pass 22 to 50%, depending on its orientation. A film whose grains are far smaller than its thickness would pass 37%, by Bruggeman's effective medium. We haven't tested either model of the grains against a measured film, and grains of a size between them can give a value outside both.", "The free electrons' plasma energy is 5.24 eV (4.8 across c and 6.0 along c). The plasmon is given for light polarised along c, where the crystal conducts best. With the transitions between bands, the lowest plasmon lies at 2.24 eV, where that polarisation's ε₁ rises through zero and ε₂, with the free electrons' part, is 1.9. By axis, the lowest plasmons are: none under 8 eV (a zero at 1.01 eV is too damped) across c and 2.24 eV along c.", "Up to 8 eV, the mean ε₂ of the transitions between bands has local peaks of 37 at 1.5 eV, 11 at 3.6 eV and 2.4 at 7.1 eV. For light polarised along c, the ε₂ of the transitions between bands is already over 1 at 0.3 eV, the lowest energy that is looked at, so no onset is given. But it falls under 1 higher up. Counting only energies below 5 eV, it stays there longest from 1.72 eV, and that stretch ends at 2.15 eV. It is over 1 at the plasmon, so no clear window, in which it would stay under 1, opens there.", "At 633 nm, depending on the polarisation, it reflects 73% across c and 79% along c, a contrast of 5 points by the unrounded values.", "Between 0.5 and 5 eV, a small sphere of it in water absorbs with its most prominent peak at 2.02 eV, where its cross-section for each volume is 58 μm² per μm³ and ε is −3.4 + 1.3i for the polarisation that absorbs most. By 5 eV that cross-section has risen further, to 100. The sphere's plasmon needs ε₁ near −3.5 and a small ε₂.", "From 1.15 eV to 1.24 eV the crystal is hyperbolic: ε₁ is negative for one polarisation and positive for another, and in both larger in size than ε₂. The loss matters least at 1.20 eV, where ε is 24 + 21i across c and −25 + 3.8i along c. Its lower end is set by the positive ε₁, and just beyond it ε is 16 + 16i across c. Its upper end is set by the positive ε₁, and just beyond it ε is 29 + 30i across c."]}, "run_times": {"this_property": ["r²SCAN single point with independent-particle optics (3 atoms, 972 k-points, 27 empty bands): 1.7 min on 4 vCPUs (AMD EPYC)."]}}